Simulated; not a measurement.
{"formula": "SrTa3Se6", "space_group": "P6_3/mcm", "property": "electric field gradients and quadrupole couplings", "method": {"name": "r²SCAN+rVV10", "program": "dft", "known_error": "In our tests on 74 crystals, 83 quadrupole couplings of various elements lay typically 10% from the measured ones, and within 25% four times in five, though small ones can be far off."}, "notes": ["The gradients are for atoms at rest. Vzz is the tensor's principal value of largest size. A coupling is the size of eQVzz/h, for the isotope's tabulated quadrupole moment Q (Stone, IAEA, INDC(NDS)-0833, 2021). A site's number counts its element's sites in the structure's order.", "Spin–orbit coupling is left out, which can move the gradients at and beside Ta. In our tests it moved some heavy elements' by next to nothing, and Bi's in Bi₂Se₃ by over half."], "caution": "Some of these results are doubtful; see the notes after them.", "values": {"sites": {"Sr": {"Vzz_1e21_V_per_m2": -6.32, "asymmetry": 0.0, "Vzz_axis": "along c", "isotope": "87Sr", "quadrupole_coupling_size_MHz": 46.6, "highest_NQR_line_MHz": 7.77}, "Ta1": {"Vzz_1e21_V_per_m2": -11.5, "asymmetry": 0.0, "isotope": "181Ta", "quadrupole_coupling_size_MHz": 879, "highest_NQR_line_MHz": 188}, "Ta2": {"Vzz_1e21_V_per_m2": -12.0, "asymmetry": 0.0, "isotope": "181Ta", "quadrupole_coupling_size_MHz": 921, "highest_NQR_line_MHz": 197}, "Se": {"Vzz_1e21_V_per_m2": -3.36, "asymmetry": 0.48}}}, "structure": {"cell": {"a": 6.016, "c": 15.625}, "sites": [["Sr", "2b", 0, 0, 0], ["Ta", "2a", 0, 0, 0.25], ["Ta", "4c", "1/3", "2/3", 0.25], ["Se", "12k", 0.3383, 0, 0.1443]], "relaxed_in": "r²SCAN+rVV10", "starting_structure": "a guess, made by putting other elements into another crystal's structure, and relaxing or resizing it with learned potentials"}, "ground_state": {"method": "r²SCAN+rVV10", "program": "dft", "energy_above_hull_meV_per_atom": 0, "magnetic_order": "none"}, "notes_on_the_results": {"notes": ["At Ta1, Ta2 and Se, a coarser mesh of k-points may change the gradient by up to a quarter, or by 0.04 × 10²¹ V/m² where it is small."]}, "run_times": {"this_property": ["r²SCAN+rVV10 single point with electric field gradients, 2 runs (20 atoms): 12 s (256 k-points) and 30 s (484 k-points) on 16 vCPUs."]}}